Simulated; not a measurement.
{"material": "amorphous Sb₃₇Te₆₃", "family": "selector and phase-change alloys", "design": {"base": "Sb", "second": "Te", "second_percent": 63, "third": null, "third_percent": 0, "fourth": null, "fourth_percent": 0}, "nominal_atomic_percent": {"Sb": 37.0, "Te": 63.0}, "method": "One cell of this glass, which learned potentials quenched from the melt and DFT then relaxed. One cell's values scatter about the glass's. The melts were cooled under a load, which was chosen to bring six trial glasses near their measured densities. So fast a quench leaves more disorder than a real glass has, and the composition may really crystallise or unmix. VASP then calculated the cells in r²SCAN+rVV10 at one k-point, without spin. A cell counts as relaxed if no force is over 0.15 eV/Å. A learned potential proposes how the ions follow a strain or a field, and directions in which it slides are pinned. That can leave one cell's modulus a fifth too high. The moduli are Voigt's averages, an upper bound. Neighbours are counted within 0.4 Å of the sum of their covalent radii but not across four-membered rings, and their means are over the atoms. The mean bond length averages each kind of bond's median. The formation energy is from the elements' crystals and molecules, whose runs had their own cutoff and k-meshes, with no correction. The electrons' responses are plain r²SCAN's. The spectrum is of independent electrons on a finer mesh, with the empty bands raised by HSE06's shift. Tauc's line is fitted where α is 100,000 to 400,000 per cm. The index is at 1550 nm, from that spectrum alone. The index leaves out the defects' absorption, below the Tauc gap or under 0.25 eV in r²SCAN. A nearly gapless cell's index can be a fifth from the others'.", "check_against_measurements": {"summary": "Against measurements on chalcogenide films and glasses, this method's mean error, and its root-mean-square error in a change, were: density 3% low and 4% (32 cases, and 1 with no value); Young's modulus 14% low and 20% (32 cases); index 7% high and 11% (18 cases); dielectric constant κ 4% high and 24% (8 cases, and 2 with no value); Tauc gap 22% low and 29% (27 cases). Over amorphous materials of all sorts, they were 1% high and 2% for 50 bond lengths, and 1% high and 13% for 53 coordination numbers. Between like materials the Tauc gap did no better than predicting no change. There were too few cases to judge dielectric constant κ. No formation energy or thermal conductivity was compared.", "properties": {"density": {"bar": "met", "least_change_taken_as_resolved": "10%"}, "Young's modulus": {"bar": "missed, with an error in a change of 20%, against a bar of 13% and 44% for predicting no change", "least_change_taken_as_resolved": "22%"}, "refractive index": {"bar": "missed, with an error in a change of 11%, against a bar of 3.5% and 22% for predicting no change", "least_change_taken_as_resolved": "13%"}, "mean bond length": {"bar": "missed, with an error in a change of 2.7% among films, against a bar of 2% and 22% for predicting no change", "least_change_taken_as_resolved": "4%"}, "mean coordination number": {"bar": "missed, with an error in a change of 13% (15% among films), against a bar of 10% and 69% for predicting no change", "least_change_taken_as_resolved": "17%"}}, "failed": {"Tauc gap, between like materials": "an error in a change of 29%, against a bar of 9% and 24% for predicting no change"}}, "atoms_in_the_cell": {"Sb": 36, "Te": 62}, "density_g_per_cm3": 5.849, "youngs_modulus_gpa": 22.243, "mean_coordination": 2.592, "mean_bond_length_angstrom": 2.883, "formation_energy_ev_per_atom": -0.0, "refractive_index": 4.887, "tauc_gap_ev": 0.765, "bulk_modulus_gpa": 17.649, "shear_modulus_gpa": 8.622, "hse06_gap_between_levels_at_gamma_ev": 0.971, "failures": ["It gave no response to a field. The electrons didn't reach self-consistency."], "structure_from_the_learned_potential": {"cubic_cell_side_angstrom": 14.926, "positions_angstrom": {"Sb": [[3.991, 12.763, 12.332], [8.865, 9.096, 5.981], [8.671, 2.567, 12.756], [2.188, 7.226, 8.32], [11.893, 12.981, 5.221], [9.977, 6.834, 9.725], [0.073, 1.214, 12.327], [2.403, 14.686, 5.818], [10.352, 14.695, 8.836], [9.499, 2.704, 2.676], [0.075, 11.857, 12.836], [13.362, 5.3, 8.943], [4.478, 9.892, 3.287], [0.604, 7.594, 4.013], [12.392, 8.511, 12.844], [2.165, 3.913, 14.507], [12.121, 5.369, 1.693], [12.676, 10.128, 2.284], [5.712, 7.92, 10.988], [10.709, 13.883, 1.658], [7.013, 4.329, 9.492], [5.653, 1.88, 7.374], [6.691, 14.392, 3.212], [5.0, 9.717, 7.442], [1.562, 8.017, 12.477], [1.254, 11.552, 8.582], [6.231, 5.977, 4.81], [12.045, 10.512, 8.766], [2.831, 3.883, 3.678], [1.574, 3.239, 7.676], [1.883, 11.06, 4.297], [6.871, 7.787, 14.892], [6.327, 13.231, 9.742], [9.467, 10.966, 13.574], [13.914, 1.735, 1.366], [10.085, 5.383, 5.754]], "Te": [[9.346, 5.123, 1.08], [11.849, 12.245, 14.45], [11.49, 8.165, 7.175], [4.297, 5.047, 9.903], [8.752, 13.308, 11.318], [2.511, 1.942, 1.608], [11.936, 14.881, 12.483], [4.012, 0.085, 14.078], [10.257, 8.53, 14.876], [1.565, 13.594, 11.064], [13.712, 10.744, 4.874], [11.897, 5.949, 11.724], [3.325, 9.356, 10.222], [10.272, 11.323, 3.474], [13.326, 13.978, 2.754], [7.518, 9.718, 1.963], [13.958, 2.53, 9.054], [3.322, 0.83, 8.604], [7.412, 14.328, 7.373], [7.954, 3.603, 5.153], [3.784, 12.293, 7.5], [3.556, 7.751, 4.92], [12.426, 7.56, 3.534], [6.614, 1.968, 10.977], [6.255, 9.802, 13.049], [1.922, 13.577, 3.025], [12.868, 13.706, 10.084], [5.279, 4.972, 2.03], [7.114, 1.569, 1.341], [14.885, 13.616, 7.068], [2.516, 10.97, 14.072], [14.488, 7.389, 14.543], [10.297, 9.791, 10.93], [12.087, 3.877, 4.162], [8.079, 5.763, 11.69], [14.32, 3.606, 13.865], [0.374, 9.115, 7.293], [11.252, 1.609, 0.352], [4.186, 7.292, 0.954], [7.318, 7.194, 7.451], [4.271, 4.53, 6.643], [1.046, 9.61, 1.963], [10.05, 12.107, 7.503], [10.393, 4.25, 8.452], [0.27, 14.662, 14.71], [0.211, 5.604, 6.541], [8.773, 7.368, 3.693], [4.986, 1.375, 4.612], [4.638, 13.021, 1.689], [0.911, 5.889, 10.566], [6.339, 10.95, 5.168], [0.797, 2.08, 5.207], [4.352, 5.963, 12.64], [2.907, 2.103, 12.325], [9.738, 0.205, 4.689], [0.834, 5.345, 2.282], [7.367, 12.234, 0.614], [11.586, 1.254, 6.606], [14.642, 9.689, 11.0], [10.966, 2.25, 11.062], [7.064, 10.527, 9.218], [8.143, 14.808, 13.664]]}}, "structure_relaxed_by_dft": {"cubic_cell_side_angstrom": 15.169, "positions_angstrom": {"Sb": [[3.903, 12.926, 12.767], [8.859, 9.308, 5.65], [8.725, 2.556, 12.829], [2.039, 7.385, 8.573], [12.02, 13.108, 5.242], [10.126, 6.85, 9.812], [0.106, 1.365, 12.609], [2.381, 14.932, 5.913], [10.223, 14.679, 8.784], [9.714, 2.754, 2.686], [14.947, 12.629, 12.565], [13.656, 5.359, 9.25], [4.788, 10.011, 3.409], [0.734, 7.733, 4.244], [12.848, 8.13, 12.814], [2.15, 4.005, 14.892], [12.31, 5.616, 1.899], [12.996, 10.234, 2.418], [5.784, 7.834, 11.148], [10.915, 14.103, 1.529], [6.795, 4.301, 9.729], [5.722, 2.149, 7.24], [6.75, 14.799, 3.109], [5.138, 9.879, 7.764], [1.722, 8.936, 13.041], [1.58, 11.772, 8.733], [6.251, 6.03, 4.747], [12.456, 10.685, 9.125], [2.71, 3.935, 3.782], [1.592, 3.272, 7.908], [2.323, 11.238, 4.473], [6.93, 7.868, 15.07], [6.497, 13.233, 10.042], [9.99, 10.856, 13.866], [14.058, 1.795, 1.416], [10.064, 5.63, 5.83]], "Te": [[9.567, 5.181, 1.109], [12.215, 12.407, 14.652], [12.121, 8.068, 7.952], [4.068, 5.045, 10.146], [8.892, 13.37, 11.619], [2.355, 1.999, 1.729], [12.066, 0.13, 12.613], [4.02, 0.016, 14.514], [10.879, 8.321, 14.864], [1.842, 14.064, 11.124], [14.025, 11.11, 4.928], [11.921, 5.57, 11.843], [3.494, 9.531, 10.273], [10.51, 11.503, 3.386], [13.432, 14.265, 2.786], [7.893, 10.012, 1.557], [14.41, 2.548, 9.442], [3.611, 0.984, 8.687], [7.568, 14.452, 7.701], [8.072, 3.725, 5.097], [4.072, 12.494, 7.447], [3.675, 7.949, 5.077], [12.617, 7.761, 3.788], [6.581, 1.886, 11.188], [6.391, 9.77, 13.115], [2.011, 13.775, 3.238], [13.099, 13.677, 10.527], [5.207, 5.018, 2.033], [7.242, 1.686, 1.243], [0.072, 13.754, 7.267], [2.177, 11.458, 14.531], [14.973, 7.708, 14.768], [10.629, 9.849, 11.194], [12.193, 3.957, 4.207], [7.982, 5.671, 11.876], [14.549, 3.745, 14.17], [0.496, 9.456, 7.366], [11.403, 1.661, 0.347], [4.315, 7.439, 1.002], [7.711, 7.257, 7.321], [4.361, 4.637, 6.738], [1.172, 9.754, 2.245], [10.379, 11.975, 7.609], [10.546, 4.375, 8.37], [0.069, 14.945, 14.999], [0.21, 5.667, 6.776], [8.607, 7.549, 3.439], [4.954, 1.367, 4.539], [4.806, 13.178, 1.578], [0.57, 6.569, 10.873], [6.651, 11.121, 5.325], [0.753, 2.086, 5.419], [4.182, 6.105, 12.752], [2.94, 2.139, 12.763], [9.613, 0.066, 4.592], [0.772, 5.509, 2.41], [7.185, 12.397, 0.215], [11.178, 1.197, 6.618], [15.012, 10.155, 11.229], [10.9, 2.086, 10.979], [7.321, 10.575, 9.429], [8.285, 15.042, 13.839]]}}, "run_times": ["melt and quench on a learned NEP in LAMMPS, and an anneal on PET-MAD-S 1.6, 6 runs (98 to 102 atoms): 1,008 to 1,273 s each on 4 vCPUs (AMD EPYC).", "r²SCAN+rVV10 relaxation in VASP, 5 runs (98 to 102 atoms): 771 to 1,426 s each on 16 vCPUs (AMD EPYC, Intel Xeon).", "a step, with no result, 3 runs: 80 to 11,159 s each on 16 vCPUs (AMD EPYC, Intel Xeon).", "r²SCAN+rVV10 elastic constants in VASP, 5 runs (98 to 102 atoms): 903 to 1,296 s each on 16 vCPUs (AMD EPYC, Intel Xeon).", "HSE06 levels in VASP, 3 runs (98 to 102 atoms): 171 to 209 s each on 16 vCPUs (AMD EPYC, Intel Xeon).", "r²SCAN optical spectrum in VASP, 3 runs (98 to 102 atoms): 391 to 893 s each on 16 vCPUs (AMD EPYC, Intel Xeon)."]}